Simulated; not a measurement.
{"property": "capture of carriers at a defect's level", "host": "α-quartz SiO₂", "formula": "SiO2", "space_group": "P3_221", "defect": "As on a site of Si next to an interstitial H", "symbol": "As_Si–H_i", "level": "(+1/0)", "method": "Every value is calculated by DFT, and not measured, in our plane-wave PAW DFT code. Each is under its method's name: the screened hybrid HSE06; DD-r²SCAN, which is r²SCAN with a share of 1/ε∞ = 0.417 of unscreened exact exchange; the middle-range hybrid HISS; or plain r²SCAN, whose gap is too narrow. The cell has 144 sites, on r²SCAN's lattice, with one mean-value k-point and smooth cutoffs centred on 510 eV (HSE06 and HISS) and 540 eV (DD-r²SCAN and r²SCAN). Each charge's start came from a search of many sites, shapes and spins in r²SCAN and HSE06, on an earlier build. HSE06 relaxed those starts. To find two states that a downhill path joins, one charge's structure is then given the other charge and relaxed. Each method relaxed both states at those spins, and followed each along the line through the minima, with closed shells kept unpolarised. Lower electronic states were searched for at both minima's structures, and not at the other points. The points take a looser SCF tolerance than the default, which moved a test's energy by under 0.2 meV. Where the carrier leaves its orbital on the defect, the difference of the two curves is extended as a straight line. Levels have Kumagai and Oba's correction (Phys. Rev. B 89, 195205), and count from that method's own band edges. The ions beyond the cell are added, as a second vibration that a point charge displaces, to the relaxation energies, Huang–Rhys factors, light, barriers and cross-sections. Cross-sections follow Alkauskas, Yan and Van de Walle (Phys. Rev. B 90, 075202), on each method's anharmonic curves. All take HSE06's electron–phonon coupling with the bands within 26 meV of the edge, uncorrected for the cell's charge, and a point charge's Sommerfeld factor at HSE06's harmonic mean mass. That analysis is by our own code. There is no spin–orbit coupling, dispersion term, vibrational entropy or narrowing of the gap by vibrations.", "lab_check": {"result": "This kind missed most of the marks that were set before it was compared with measurements. Only its levels passed. The figures are HSE06's, mostly for Si, Ge and GaN, and no gate oxide or silicon nitride was checked.", "levels": "Passed in HSE06 and DD-r²SCAN, and missed in the other two. 55 of 57 were found, and missed by 0.13 eV on average (10% of the gap), and by up to 0.67. DD-r²SCAN's missed by 0.13, HISS's by 0.18 and r²SCAN's by 0.28. Differences within a host missed by 0.14 eV, which is 90% of their mean size, though those over 0.2 eV had the right sign in 93% of pairs. The only three in oxides (Ga₂O₃ and ZnO) were all about 0.4 eV too shallow (34 to 71% of their depth). HSE06's gaps of GaN and AlN are 8% too narrow, and the other hybrids' 5 to 16% too wide. Oxides' gaps may be further off.", "relaxation_energies": "Missed. 20 were too large by 0.17 eV on average (53% of the measured mean), as an offset and not a factor, and the other hybrids' were larger still. In GaN about 0.07 eV of that comes from how the measured ones are defined. Changes within a host were good to 28%, and those over 0.1 eV had the right sign in 96% of pairs. Ten phonon energies were 37% too low, largely as they leave out the ions beyond the cell.", "light": "Missed. All 16 energies were too low, by 0.45 eV on average (17%; DD-r²SCAN's missed by 12% and HISS's by 11%) and by up to 1.3 in ZnO, though changes over 0.2 eV within a host all had the right sign. Ten widths in GaN were within 11% on average, but their order was unreliable.", "cross_sections": "Missed badly. 30 of 44 got a value. The 16 that release under three times their relaxation energy were off by a median factor of 10, and by up to 10⁵. The other 14 were off by a median factor of about 6,000, and by up to 10¹⁰ or more, nearly all too low, as were all 7 at attractive centres.", "barriers": "Missed. The cross-sections' own had a value for only 11, which missed by 0.02 eV on average, or as much as their size. Of the 16 classical barriers on the curves, 8 were under 0.1 eV, and the rest were 0.12 to 2.3 eV. So a high barrier or a small cross-section here doesn't show that the real capture is slow."}, "known_error": "A random sample, of 69 levels of 25 defects, was repeated in HSE06 in a cell about twice as large, at one k-point. In gaps over 2 eV the levels moved by 0.3% of the gap on average, the relaxation energies by 1.5% of their mean and the barriers by 5% of theirs. In narrower gaps those were 1.3%, 7% and 27%, the last mostly in a few cases. Cross-sections typically moved under twofold, but at worst by over 10⁵ (in Ge). By the later, fuller set of those repeats, about one in nine distances between the minima, and one in seven Huang–Rhys factors, moved by 10% or more. Searching 26 crossings in all coordinates changed their barriers by about 20% of their mean, and lowered 5 by over 0.1 eV. In a small cell, VASP's HSE06 repeated 172 sums of the two relaxation energies to 0.3% of their mean in the wider gaps, and to 0.5% in the narrower. In one more it ended in another electronic state, and was 55% higher. A barrier that rests on an extended curve is rough. Searching 61 defects again, with three times the random moves, found a lower state at 7 of their 183 stable charges (4%).", "definitions": "Q is the mass-weighted distance along the straight line from the higher charge's minimum (x = 0) to the lower's (x = 1). A charge's relaxation energy is its energy at the other's structure above its own minimum. Its phonon energy is from the cell's curvature along Q about that minimum, and its Huang–Rhys factor counts the phonons in its relaxation. A barrier on the curves is the least classical energy at which the two states meet, with the carrier at its band's edge. Tunnelling or a crossing off the line can make a real activation energy far lower, and a repulsive centre's field adds to it. Marcus's is (released − λ)²/4λ, for the mean relaxation energy λ, where the two are within twofold. A capture is inverted if it releases more than the final charge's relaxation energy. Light's energies are vertical ones, between the level and that band's edge. They're given where they lie in the gap and both charges keep the carrier on the defect, and don't show that it glows. A width is at half height, for a Gaussian. It takes one vibration along the line for all those in the cell, and so is narrower than they would give wherever soft and stiff ones both take part. A cross-section is for direct capture by many phonons alone, into one final structure, and is the coefficient over √(3kT/m), with the density-of-states mass. It leaves out capture through excited or hydrogen-like states, other vibrations, Auger capture and light, so a real one can be far larger. The carrier is taken to be in its band, though many oxides trap holes by themselves. A host's atom between the sites, with an empty site beside it, has sometimes just swung aside by about 1 Å, with its bonds whole. A small v is a vacancy.", "notes_with_values_in_HSE06_unless_they_name_another_method": ["Some of these results are doubtful; see the notes after them."], "band_gap_eV": {"HSE06": 7.82, "DD-r²SCAN": 10.58, "HISS": 8.97, "r²SCAN": 6.61}, "level_above_valence_band_eV": {"HSE06": 2.14, "DD-r²SCAN": 3.81, "HISS": 2.75, "r²SCAN": 1.35}, "distance_between_the_minima_u½Å": {"HSE06": 4.42, "DD-r²SCAN": 5.47, "HISS": 4.94, "r²SCAN": 4.2}, "longest_move_of_an_atom_Å": {"HSE06": 0.41, "DD-r²SCAN": 0.57, "HISS": 0.48, "r²SCAN": 0.38}, "part_of_each_relaxation_energy_from_ions_beyond_the_cell_eV": 0.33, "states": [{"charge": 1, "net_spin_μB": 1, "structure_in_HSE06": "One As lies on a 4-fold site of Si, with 4 O at 1.70 to 2.21 Å. One H lies between the sites, with 1 O at 0.98 Å. Those two atoms are 2.74 Å apart.", "relaxation_energy_eV": {"HSE06": 1.5, "DD-r²SCAN": 1.75, "HISS": 1.68, "r²SCAN": 1.32}, "phonon_energy_meV": {"HSE06": 25, "DD-r²SCAN": 25, "HISS": 25, "r²SCAN": 25}, "Huang_Rhys_factor": {"HSE06": 49.0, "DD-r²SCAN": 60.0, "HISS": 56.0, "r²SCAN": 43.0}}, {"charge": 0, "net_spin_μB": 0, "structure_in_HSE06": "One O lies between the sites, with 1 H at 0.96 Å and 1 Si at 1.62 Å. One As lies 0.34 Å from a 4-fold site of Si, with 3 O at 1.77 to 1.79 Å. One H lies between the sites, with 1 O at 0.96 Å. A 2-fold site of O is empty, 1.01 Å from the O, 1.64 Å from the As and 1.75 Å from the H.", "relaxation_energy_eV": {"HSE06": 1.84, "DD-r²SCAN": 2.1, "HISS": 2.04, "r²SCAN": 1.71}, "phonon_energy_meV": {"HSE06": 25, "DD-r²SCAN": 23, "HISS": 24, "r²SCAN": 25}, "Huang_Rhys_factor": {"HSE06": 63.0, "DD-r²SCAN": 81.0, "HISS": 74.0, "r²SCAN": 57.0}}], "electron_capture": {"reaction": "As_Si–H_i(+1) + e⁻ → As_Si–H_i(0)", "centre": "attractive", "energy_released_eV": {"HSE06": 5.68, "DD-r²SCAN": 6.77, "HISS": 6.22, "r²SCAN": 5.26}, "barrier_rests_on_an_extended_curve_in": "HSE06 and HISS", "barrier_on_the_curves_eV": {"HSE06": 2.37, "DD-r²SCAN": "over 2.5", "HISS": "over 2.5", "r²SCAN": 2.12}, "Marcus's_barrier_eV": {"HSE06": 2.4, "DD-r²SCAN": "over 2.5", "HISS": "over 2.5", "r²SCAN": 2.32}, "emitted_light_eV": {"HSE06": 3.83, "DD-r²SCAN": 4.67, "HISS": 4.17, "r²SCAN": 3.55}, "its_width_at_0_K_eV": {"HSE06": 0.68, "DD-r²SCAN": 0.68, "HISS": 0.69, "r²SCAN": 0.67}, "absorbed_light_that_frees_the_carrier_eV": {"HSE06": 7.18, "DD-r²SCAN": 8.53, "HISS": 7.9, "r²SCAN": 6.58}, "doubts_on_the_cross_section": "In HSE06 the capture releases over three times its relaxation energy, where one vibration gives far too little, and other routes usually take over. An attractive centre often captures much faster through its hydrogen-like states.", "direct_multiphonon_cross_section_at_300_K_cm²": {"HSE06": "under 1e-24", "DD-r²SCAN": "under 1e-24", "HISS": "under 1e-24", "r²SCAN": "under 1e-24"}, "in_HSE06": {"coupling_eV_per_u½Å": 0.015, "coupling_taken_at": "As_Si–H_i(0)", "Sommerfeld_factor_at_300_K": 25.0}}, "hole_capture": {"reaction": "As_Si–H_i(0) + h⁺ → As_Si–H_i(+1)", "centre": "neutral", "energy_released_eV": {"HSE06": 2.14, "DD-r²SCAN": 3.81, "HISS": 2.75, "r²SCAN": 1.35}, "barrier_on_the_curves_eV": {"HSE06": 0.1, "DD-r²SCAN": 1.23, "HISS": 0.28, "r²SCAN": 0.0}, "Marcus's_barrier_eV": {"HSE06": 0.03, "DD-r²SCAN": 0.46, "HISS": 0.11, "r²SCAN": 0.0}, "emitted_light_eV": {"HSE06": 0.64, "DD-r²SCAN": 2.05, "HISS": 1.07}, "its_width_at_0_K_eV": {"DD-r²SCAN": 0.58, "HISS": 0.59}, "absorbed_light_that_frees_the_carrier_eV": {"HSE06": 3.99, "DD-r²SCAN": 5.91, "HISS": 4.8, "r²SCAN": 3.06}, "doubts_on_the_cross_section": "With the coupling at As_Si–H_i(0) instead, HSE06 gives 3.6e-17 cm².", "direct_multiphonon_cross_section_at_300_K_cm²": {"HSE06": 6.8e-16, "DD-r²SCAN": 3.7e-22, "HISS": 3.4e-17, "r²SCAN": 5.9e-15}, "its_range_among_the_hybrids_in_decades": 6.3, "in_HSE06": {"coupling_eV_per_u½Å": 0.0085, "coupling_taken_at": "As_Si–H_i(+1)", "Sommerfeld_factor_at_300_K": 1.0, "coefficient_at_300_K_cm³_per_s": 3.8e-09, "cross_section_cm²": {"150 K": 6.5e-16, "450 K": 7.7e-16}, "its_activation_energy_near_300_K_eV": 0.01}}, "agreement_between_methods": {"the_level_lies": {"in the gap's lower half": "HSE06, DD-r²SCAN, HISS and r²SCAN"}, "the_lower_barrier_on_the_curves_is": {"the hole's": "HSE06, DD-r²SCAN, HISS and r²SCAN"}, "the_electron's_capture_is": {"inverted": "HSE06, DD-r²SCAN, HISS and r²SCAN"}, "the_hole's_capture_is": {"inverted": "HSE06, DD-r²SCAN, HISS and r²SCAN"}, "range_of_λ_among_the_hybrids_as_percent_of_its_mean": 14}, "atoms_in_HSE06": {"orbital_that_takes_the_carrier": "By Löwdin's projections at x = 0.5 and one k-point, which can make like atoms differ, it has 42% on As1 (mostly s), 18% on O4 (mostly p), 15% on O1 (mostly p) and 11% on O2 (mostly p), and 0% on the half of the atoms that is furthest from the defect.", "bonds_and_near_distances_that_change_most_Å_from_+1_to_0": ["O1–As1 2.214 → 2.591", "O3–As1 1.709 → 1.787", "O2–As1 1.704 → 1.775", "Si1–O1 1.678 → 1.620", "O4–As1 1.721 → 1.766", "Si2–O4 1.660 → 1.615"], "columns": "atom | place at x = 0, in Å from the defect's middle | move to x = 1, in Å | moments at x = 0 and 1, in μB | Bader charges likewise", "nearest_atoms": ["As1 | 0.65 1.06 0.57 | 0.16 -0.01 -0.11 | 0.39 0.00 | 2.39 1.97", "H1 | -0.65 -1.06 -0.57 | -0.07 -0.25 -0.24 | 0.01 0.00 | 0.66 0.64", "O1 | 0.15 -0.56 -0.85 | -0.13 -0.24 -0.31 | 0.18 0.00 | -1.38 -1.48", "O2 | -0.03 2.50 -0.04 | 0.03 0.07 0.07 | 0.10 0.00 | -1.40 -1.48", "O3 | -0.47 0.45 1.71 | 0.03 -0.02 -0.13 | 0.04 0.00 | -1.43 -1.49", "O4 | 1.97 1.63 1.52 | -0.06 0.08 0.16 | 0.19 0.00 | -1.36 -1.47", "O5 | -2.29 -1.90 -0.25 | -0.09 -0.07 0.01 | 0.00 0.00 | -1.67 -1.67", "Si1 | 1.45 -1.49 -1.36 | -0.02 -0.06 -0.04 | 0.01 0.00 | 3.34 3.34", "O6 | 0.70 -2.75 -1.97 | 0.34 -0.23 -0.04 | 0.01 0.00 | -1.68 -1.69", "Si2 | 3.02 0.79 2.49 | -0.05 0.07 0.05 | 0.01 0.00 | 3.34 3.34"]}, "curves_in_HSE06": {"columns": "x | Q in u½Å | the cell's energy in eV above its own minimum, of As_Si–H_i(+1) | of As_Si–H_i(0). Brackets mark a point that the curve leaves out, as one charge's electrons are changing their state there or before it, and a dash one that wasn't obtained.", "points": ["-1.16 | -5.13 | 2.595 | (7.344)", "-0.87 | -3.87 | 1.415 | 5.622", "-0.60 | -2.65 | 0.624 | 4.057", "-0.32 | -1.43 | 0.169 | 2.719", "0.00 | 0.00 | 0.000 | 1.510", "0.25 | 1.11 | 0.087 | 0.833", "0.50 | 2.21 | 0.327 | 0.365", "0.75 | 3.32 | 0.693 | 0.091", "1.00 | 4.42 | 1.169 | 0.000", "1.31 | 5.79 | 1.897 | 0.142", "1.64 | 7.24 | (2.793) | 0.609", "1.96 | 8.66 | (3.745) | 1.412", "2.28 | 10.10 | – | 2.613"]}, "repeats": {"HSE06_in_72_sites_at_one_k_point": {"note": "An atom ended 0.7 Å from its start.", "level_above_valence_band_eV": 2.23, "distance_u½Å": 4.35, "relaxation_energies_eV": [1.58, 1.86], "barriers_eV": {"electron": 2.44, "hole": 0.1}, "sum_of_that_cell's_own_two_relaxation_energies_at_those_structures_eV": {"HSE06 in our DFT code": 2.603, "HSE06 in VASP 6.6.1, at 600 eV": 2.611, "the RPA on HSE06's orbitals, in our DFT code, for which one k-point is rough, above all in a narrow gap": 2.695}}, "HSE06_in_288_sites_at_one_k_point": {"note": "An atom ended 0.3 Å from its start.", "level_above_valence_band_eV": 2.13, "distance_u½Å": 4.08, "relaxation_energies_eV": [1.49, 1.84], "barriers_eV": {"electron": 2.37, "hole": 0.11}, "cross_sections_at_300_K_cm²": {"electron": "under 1e-24", "hole": 5.8e-17}}}, "host_crystal": {"primitive_cell_Å": ["4.9192 0.0000 0.0000", "-2.4596 4.2602 0.0000", "0.0000 0.0000 5.4160"], "supercell_matrix": [[-2, 1, 0], [-2, -3, 0], [2, 1, 2]], "nearest_image_Å": 13, "means_over_directions_in_r²SCAN": {"optical_permittivity": 2.4, "static_permittivity": 4.5, "mean_longitudinal_optical_phonon_meV": 124}, "masses_of_one_band_and_valley_in_HSE06": {"electron": {"density_of_states": 0.49, "harmonic_mean": 0.49}, "hole": {"density_of_states": 4.2, "harmonic_mean": 3.0}}}, "notes_on_the_results": {"notes_with_values_in_HSE06_unless_they_name_another_method": ["As_Si–H_i(+1) is never the lowest charge (a negative U), by at least 0.23 eV: +2 and 0 are equal at 2.07 eV from the valence band's edge.", "This As_Si–H_i(0) lies 0.31 eV above the lowest that was found at that charge, and so is metastable. The level between the two charges' lowest states is at 1.83 eV from the valence band's edge.", "A level that involves a strongly relaxed state can depend on the cell. "]}, "run_times": ["HSE06 relaxation and search for lower electronic states in our DFT code, 4 runs (145 atoms): 25 to 32 s each on one H200.", "HSE06 in our DFT code: both charges' relaxations, the points of both curves, and the searches for lower electronic states, 3 runs (73 to 289 atoms): 124 to 313 s each on one H200.", "HSE06 relaxation of the perfect supercell, and band edges in the primitive cell, in our DFT code, 3 runs (72 to 288 atoms): 14 to 18 s each on one H200.", "HSE06 electron–phonon couplings with the band edges in our DFT code, 2 runs (145 to 289 atoms): 104 to 343 s each on one H200.", "DD-r²SCAN in our DFT code: both charges' relaxations, the points of both curves, and the searches for lower electronic states (145 atoms): 196 s on one H200.", "DD-r²SCAN relaxation of the perfect supercell, and band edges in the primitive cell, in our DFT code (144 atoms): 14 s on one H200.", "HISS in our DFT code: both charges' relaxations, the points of both curves, and the searches for lower electronic states (145 atoms): 160 s on one H200.", "HISS relaxation of the perfect supercell, and band edges in the primitive cell, in our DFT code (144 atoms): 24 s on one H200.", "r²SCAN in our DFT code: both charges' relaxations, the points of both curves, and the searches for lower electronic states (145 atoms): 396 s on 32 vCPUs (AMD EPYC).", "r²SCAN relaxation of the perfect supercell, and band edges in the primitive cell, in our DFT code (144 atoms): 10 s on 32 vCPUs (AMD EPYC).", "two points in the RPA on HSE06's orbitals in our DFT code, in the small cell, 2 runs (73 atoms): 115 to 197 s each on one H200."]}